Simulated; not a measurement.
{"formula": "Cu6InO8", "space_group": "Fm-3m", "property": "magnetic ground state among collinear orders", "method": {"name": "r²SCAN", "program": "dft", "known_error": "On oxides and halides that come out as metals without a U in our tests, it told rightly whether a magnet has a net moment or is an antiferromagnet in 25 of 44, and gave moments to 32 of 38 that have no magnetic order. Its competing phases and elements may have used one too. Put on one zero, their energies agreed within 0.13 meV per atom in nine of ten, but about one magnetic run in fifty ended in another state."}, "notes": ["The moments are spins alone, and a site's is that within a sphere whose radius is about 0.4 of its atom's shortest bond.", "The polarisation is averaged over about 0.1 eV.", "Without a U, r²SCAN can turn an insulating oxide or halide with moments into a metal.", "r²SCAN can give a metal moments that are too large, or that the real one lacks, and can choose the wrong order."], "caution": "Some of these results are doubtful; see the notes after them.", "structure": {"cell": {"a": 9.143}, "sites": [["Cu", "24d", 0, 0.25, 0.25], ["In", "4a", 0, 0, 0], ["O", "32f", 0.1425, 0.1425, 0.1425]], "relaxed_in": "r²SCAN", "starting_structure": "a calculated one from the Materials Project"}, "values": {"magnetic_order": "ferrimagnetic", "kind_of_order_is_decided_in_this_method": true, "net_moment_μB_per_formula_unit": 0.9, "magnetisation_T": 0.055, "site_moments_μB": {"Cu": [0.54, -0.34], "O": [0.19, -0.01]}, "spin_polarisation_at_fermi_level_percent": 4, "list_of_orders": [{"order": "the ground state's order (spins opposed in half of the Cu–Cu pairs at 3.23 Å and all at 4.57 Å)", "energy_meV_per_magnetic_atom": -39}, {"order": "spins opposed in 2/3 of the Cu–Cu pairs at 3.23 Å and none at 4.57 Å", "energy_meV_per_magnetic_atom": -36}, {"order": "spins opposed in 1/3 of the Cu–Cu pairs at 3.23 Å and 4/9 at 4.57 Å", "energy_meV_per_magnetic_atom": -33}, {"order": "spins opposed in half of the Cu–Cu pairs at 3.23 Å and 5/9 at 4.57 Å", "energy_meV_per_magnetic_atom": -32}, {"order": "parallel spins", "energy_meV_per_magnetic_atom": 0}]}, "ground_state": {"method": "r²SCAN", "program": "dft", "energy_above_hull_meV_per_atom": 15}, "notes_on_the_results": {"notes": ["By their coarse meshes of k-points, the list's energies can be several meV off.", "Spins are opposed in half of the Cu–Cu pairs at 3.23 Å and in all at 4.57 Å.", "This is the lowest state found from 11 collinear starts. The list's distances and energies, per Cu, are from rougher runs with fewer k-points, on the structure relaxed from parallel spins. With the two compared states relaxed and with the full k-points, this state lies 44 meV per Cu below parallel spins. The list leaves out further states, from −30 up.", "In its magnetic order, a distortion strains the crystal by up to 0.2% and shifts atoms by up to 0.03 Å, which is averaged out in the structure that is given. Before that averaging, half of Cu has 4 O (2 at 1.91 and 2 at 1.92 Å) and half has 4 O at 1.89 Å.", "The majority spin has a gap of 0.46 eV, with the Fermi level within 0.05 eV of its lower edge."]}}